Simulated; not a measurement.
{"formula": "Mn4Co3Rh", "space_group": "I4/mmm", "property": "plasma frequency and Fermi velocity", "method": {"name": "r²SCAN", "program": "The DFT code and BoltzTraP2 26.3.1", "known_error": "In our tests on 28 metals, its plasma frequencies missed the measured ones by 13% in the median and were mostly too high, most of all in the magnets Fe and FeSn, at 1.7 and 2.6 times the measured."}, "notes": ["BoltzTraP2 interpolated the bands from 1237 irreducible k-points. The sums over the Fermi surface are at 300 K, without spin–orbit coupling. The plasma frequency is Drude's, unscreened. All electrons are taken to have one mean free path λ, which isn't calculated. Correlations that make electrons heavier are left out.", "These are the figures of the magnetic order that is given, and can change much with that order.", "The remaining notes are on the crystal's structure and ground state.", "r²SCAN puts the magnetic metals Cr, Fe and Co too low in energy beside many of their compounds, so one that has been made can seem unstable, most of all where that element is among its competing phases.", "r²SCAN can give a metal moments that are too large, or that the real one lacks, and can choose the wrong order.", "r²SCAN's large moments on Mn made several metals' volumes over 5% too large in our tests."], "structure": {"cell": {"a": 4.085, "c": 11.617}, "sites": [["Mn", "8g", 0, 0.5, 0.1292], ["Co", "2a", 0, 0, 0], ["Co", "4e", 0, 0, 0.2497], ["Rh", "2b", 0, 0, 0.5]], "relaxed_in": "r²SCAN", "starting_structure": "a calculated one from the Alexandria database"}, "values": {"plasma_frequency_eV": 4.29, "rms_fermi_velocity_1e5_m_per_s": 3.67, "resistivity_times_mean_free_path_1e-16_ohm_m2": 11.0, "lowest_plasma_frequency_eV": 4.22, "highest_plasma_frequency_eV": 4.33, "resistivity_times_mean_free_path_along_best_axis_1e-16_ohm_m2": 10.6, "resistivity_times_mean_free_path_along_worst_axis_1e-16_ohm_m2": 11.7, "spin_polarisation_of_current_percent": 61}, "ground_state": {"method": "r²SCAN", "program": "dft", "energy_above_hull_meV_per_atom": 78, "magnetic_order": "ferromagnetic"}, "notes_on_the_results": {"notes": ["The plasma frequency is 4.33 eV in the ab plane and 4.22 along c, with a root mean square of 4.29.", "The resistivity times λ is 10.6 × 10⁻¹⁶ Ω m² in the ab plane and 11.7 along c, with a harmonic mean of 11.0.", "The mean plasma frequency is 3.85 eV for the majority spin and 1.89 eV for the minority spin, which add in squares. In these sums the two spins have 0.54 and 0.10 states per eV and atom, with root-mean-square velocities of 3.58 and 4.16 × 10⁵ m/s. With one relaxation time, the current's spin polarisation is 61%, in favour of the majority spin."]}, "run_times": {"this_property": ["r²SCAN single point with band energies, 10 runs (8 atoms, 864 k-points, spin-polarised): from 8 s (bands at 87 k-points) to 23 s (bands at 320 k-points) on 16 vCPUs (AMD EPYC), summing to 2.8 min.", "BoltzTraP2, band interpolation and Boltzmann transport, 4 runs (8 atoms, 14 bands): from 10 s (187 irreducible k-points) to 25 s (1,237 irreducible k-points) on 4 vCPUs (AMD EPYC), summing to 65 s.", "Together these used 49 vCPU-minutes."]}}